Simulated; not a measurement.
{"title": "GeH₄(g) → GeH₃* + H*, at the two atoms of one dimer (bare Si and bare Ga) on Si(001)-2×1", "sort": "dissociative adsorption", "process": "epitaxy on Si from the vapour, or its doping, pretreatment or contamination", "equation": "GeH₄(g) → GeH₃* + H*", "surface": "Si(001)-2×1: rows of dimers, eight to a cell. It is clean. The site is the two atoms of one dimer (Si and Ga), which are bare. In the equation, * marks a group on the surface.", "molecules": ["germane"], "series": [{"series": "dissociative adsorption, as the site's atoms change (reaction: GeH₄(g) → GeH₃* + H*; crystal: Si; face: (001)-2×1; cover of the other sites: none; site: the two atoms of one dimer)", "what_changes": "the site's atoms", "here": "at the two atoms of one dimer (bare Si and bare Ga)"}, {"series": "dissociative adsorption, as the reaction changes (crystal: Si; face: (001)-2×1; cover of the other sites: none; at the two atoms of one dimer (bare Si and bare Ga))", "what_changes": "the reaction", "here": "GeH₄(g) → GeH₃* + H*"}], "method": {"slab": "The slab has 7 atomic layers, and was built at the bulk's r²SCAN+rVV10 lattice constants. Its lowest two layers are held, as is the underside's ending of H. The top's reconstruction and cover were chosen, and weren't tested against others. For this record DFT relaxed all but the 64 held atoms of the slab's 144 (GaSi₁₁₁H₃₂), in a periodic cell of 15.37 by 15.37 Å at 90° (2.36 nm²) that is 25 Å high.", "dft": "Plane-wave PAW DFT in our DFT code, with a cutoff of 510 eV (around which the plane waves fade out), the single k-point (0.25, 0.25), Gaussian smearing of 0.02 eV and a dipole correction. Each gas is one molecule in a box, at the same cutoff. Structures were converged on r²SCAN+rVV10's own forces, to 0.03 eV/Å unless a doubt says otherwise, by our optimiser, in which a learned potential only chooses the next point. Each energy is then a single point with a search for lower electronic states, magnetic ones included. The values in HSE06-D3(BJ), rev-vdW-DF2 and RPBE are such single points on r²SCAN+rVV10's structures, and not those methods' own minima or saddles. RPBE has no dispersion term, so can put a state that dispersion binds, as it does a large adsorbed molecule, far too high.", "search": "Paths were searched with the potential PET-MAD (PET-MAD-S 1.6, learned from r²SCAN without spin), with D3(BJ) added. From 2 choices of reacting atoms it relaxed 315 poses with the bonds half made, tried to climb from 42 of them to saddles, and drove the bonds from 30 other starts, and found 33 paths, repeats included. The choices were of these sorts: GeH₃ goes to the Si atom and H to the Ga atom; GeH₃ goes to the Ga atom and H to the Si atom. Some of those tries were on this slab with its other bare atoms of group IV capped by H, since the potential can let them catch the fragments. A saddle from there was only a first guess on the bare slab. 6 of the lowest paths were then tried in DFT. The record gives one that runs downhill from the gas if there is one, and otherwise the lowest, preferring those without side reactions. Each saddle has a negative curvature in DFT, and was followed down on both sides. A lower path, or another reaction altogether, may exist. Any barrier between the gas and the path's start wasn't searched for in DFT.", "zero_point_terms": "They are harmonic, from the vibrations of 11 atoms at and around the reacting bonds, with all the others held. Each is for r²SCAN+rVV10's own states, and needn't suit a method whose value is between others.", "warnings": "The optimiser's points go through the program's interface for dynamics, which can warn of a trajectory's energy whenever the search jumps to an unrelated structure. A real change of electronic state at a given structure shows against its single point, and is then listed as a doubt."}, "known_errors": ["This sort of step missed our check against measurements. Against 3 measured activation energies of hydrides' and HCl's sticking on Si(001) and Ge(001), with zero-point terms added and the lowest of our mechanisms for each, r²SCAN+rVV10 was off by 0.33 eV on average (98% of their mean size), and too low in each. On the same structures the error was 0.26 eV (77%) in HSE06-D3(BJ), 0.21 eV (62%) in rev-vdW-DF2, 0.19 eV (57%) in RPBE. An apparent activation energy of sticking is only a rough measure of the saddle's energy from the gas.", "In 94 random steps of this kind, a second search with two to four times the tries found a path more than 0.1 eV lower, or one with no barrier, in 6, where barriers averaged 1.0 eV. Six slower ones hadn't ended, and neither search can find a mechanism that wasn't among its routes.", "On our structures, mostly of non-metals, VASP's single points repeated 133 of r²SCAN+rVV10's barriers to 0.008 eV on average (1% of their mean size), and 159 reaction energies to 0.012 eV (1%). A finer k-mesh moved such values by under 0.01 eV on average (under 1%), and by 0.17 eV at most.", "Energies are electronic ones, extrapolated to no smearing, with no zero-point, thermal or entropy terms and no spin–orbit coupling. They hold for this slab and coverage, and the slab's size wasn't varied for this case."], "reacting_bonds": {"site_and_mechanism": "GeH₃ goes to the Ga atom and H to the Si atom", "bonds_to_form": ["Ge145–Ga12", "H146–Si11"], "bonds_to_break": ["Ge145–H146"]}, "outcome": "One saddle was found on the path.", "values": [{"quantity": "barrier", "definition": "The energy of the saddle less that of the adsorbed complex. The path itself starts 0.06 eV above the latter, and no barrier between those two was calculated.", "eV": {"r²SCAN+rVV10": 0.57, "HSE06-D3(BJ)": 0.66, "rev-vdW-DF2": 0.5, "RPBE": 0.48}, "agreement": "The slab's 3 methods with dispersion span 0.16 eV, or 28% of r²SCAN+rVV10's value.", "zero_point_term_to_add_eV": {"r²SCAN+rVV10": -0.13}}, {"quantity": "saddle's energy from the gas", "definition": "The energy of the saddle less that of the reactants apart. It's negative where the saddle lies below the gas's level.", "eV": {"r²SCAN+rVV10": 0.17, "HSE06-D3(BJ)": 0.15, "rev-vdW-DF2": 0.15, "RPBE": 0.53}, "agreement": "The slab's 3 methods with dispersion agree on the sign, and span 0.02 eV, or 12% of r²SCAN+rVV10's value. RPBE, without dispersion, has the same sign as r²SCAN+rVV10.", "zero_point_term_to_add_eV": {"r²SCAN+rVV10": -0.1}}, {"quantity": "reverse barrier", "definition": "The energy of the saddle less that of the path's end.", "eV": {"r²SCAN+rVV10": 1.79, "HSE06-D3(BJ)": 1.83, "rev-vdW-DF2": 1.64, "RPBE": 1.64}, "agreement": "The slab's 3 methods with dispersion span 0.19 eV, or 11% of r²SCAN+rVV10's value.", "zero_point_term_to_add_eV": {"r²SCAN+rVV10": -0.13}}, {"quantity": "largest rise", "definition": "Each method's own largest rise from one state to a later one, between the reactants and the products, among the states that it calculated. In r²SCAN+rVV10 it's from the adsorbed complex to the saddle.", "eV": {"r²SCAN+rVV10": 0.57, "HSE06-D3(BJ)": 0.66, "rev-vdW-DF2": 0.5, "RPBE": 0.53}, "agreement": "The slab's 3 methods with dispersion span 0.16 eV, or 28% of r²SCAN+rVV10's value.", "zero_point_term_to_add_eV": {"r²SCAN+rVV10": -0.13}}, {"quantity": "adsorption energy", "definition": "The energy of the adsorbed complex less that of the reactants apart. It's negative where the gas binds, before it reacts. Only places near the reacting sites were searched.", "eV": {"r²SCAN+rVV10": -0.4, "HSE06-D3(BJ)": -0.51, "rev-vdW-DF2": -0.35, "RPBE": 0.05}, "agreement": "The slab's 3 methods with dispersion agree on the sign, and span 0.16 eV, or 40% of r²SCAN+rVV10's value. RPBE, without dispersion, has the opposite sign to r²SCAN+rVV10.", "zero_point_term_to_add_eV": {"r²SCAN+rVV10": 0.03}}, {"quantity": "reaction energy", "definition": "The energy of the path's end less that of the reactants apart. It's negative where the step releases energy. The product is the minimum in which this path ends, and may not be the lowest.", "eV": {"r²SCAN+rVV10": -1.62, "HSE06-D3(BJ)": -1.68, "rev-vdW-DF2": -1.49, "RPBE": -1.11}, "agreement": "The slab's 3 methods with dispersion agree on the sign, and span 0.19 eV, or 12% of r²SCAN+rVV10's value. RPBE, without dispersion, has the same sign as r²SCAN+rVV10.", "zero_point_term_to_add_eV": {"r²SCAN+rVV10": 0.02}}], "rate_constants": {"about": "log₁₀ of rates in s⁻¹ over one saddle at one site, by harmonic transition-state theory. Each takes its method's energies, and r²SCAN+rVV10's quantum vibrations of the atoms that the zero-point terms cover, with those under 50 cm⁻¹ raised to that. The spread is that of the methods with dispersion. It isn't the whole error, since tunnelling, other paths, anharmonic motion and the other atoms' entropy are left out. None is given where a barrier is too low for the theory, or from a molecule that the method binds by under 3kT. They haven't been checked against measurements, and aren't rates of growth or etching.", "tables": [{"of": "From the gas over the saddle. It's for a free site and an ideal gas at 1 Torr, and holds while adsorbed molecules mostly desorb again. None is given where they would mostly fill the site.", "rates": [{"celsius": 400, "log10_per_second": {"r²SCAN+rVV10": 2.7, "HSE06-D3(BJ)": 2.8, "rev-vdW-DF2": 2.8, "RPBE": 0.0}, "spread_in_decades": 0.1}, {"celsius": 600, "log10_per_second": {"r²SCAN+rVV10": 3.0, "HSE06-D3(BJ)": 3.2, "rev-vdW-DF2": 3.1, "RPBE": 1.0}, "spread_in_decades": 0.2}, {"celsius": 800, "log10_per_second": {"r²SCAN+rVV10": 3.3, "HSE06-D3(BJ)": 3.4, "rev-vdW-DF2": 3.4, "RPBE": 1.6}, "spread_in_decades": 0.1}, {"celsius": 1000, "log10_per_second": {"r²SCAN+rVV10": 3.5, "HSE06-D3(BJ)": 3.6, "rev-vdW-DF2": 3.6, "RPBE": 2.1}, "spread_in_decades": 0.1}]}, {"of": "From the adsorbed complex over the saddle. The molecule can desorb instead, so this doesn't rank gases by how readily they react.", "rates": [{"celsius": 400, "log10_per_second": {"r²SCAN+rVV10": 9.4, "HSE06-D3(BJ)": 8.7, "rev-vdW-DF2": 9.9, "RPBE": null}, "spread_in_decades": 1.2}, {"celsius": 600, "log10_per_second": {"r²SCAN+rVV10": 10.2, "HSE06-D3(BJ)": 9.7, "rev-vdW-DF2": 10.6, "RPBE": null}, "spread_in_decades": 0.9}, {"celsius": 800, "log10_per_second": {"r²SCAN+rVV10": 10.7, "HSE06-D3(BJ)": 10.3, "rev-vdW-DF2": 11.1, "RPBE": null}, "spread_in_decades": 0.8}, {"celsius": 1000, "log10_per_second": {"r²SCAN+rVV10": 11.1, "HSE06-D3(BJ)": 10.8, "rev-vdW-DF2": null, "RPBE": null}}]}, {"of": "Backwards from the path's end over the saddle.", "rates": [{"celsius": 400, "log10_per_second": {"r²SCAN+rVV10": 0.7, "HSE06-D3(BJ)": 0.4, "rev-vdW-DF2": 1.8, "RPBE": 1.8}, "spread_in_decades": 1.4}, {"celsius": 600, "log10_per_second": {"r²SCAN+rVV10": 3.6, "HSE06-D3(BJ)": 3.4, "rev-vdW-DF2": 4.5, "RPBE": 4.5}, "spread_in_decades": 1.1}, {"celsius": 800, "log10_per_second": {"r²SCAN+rVV10": 5.5, "HSE06-D3(BJ)": 5.3, "rev-vdW-DF2": 6.2, "RPBE": 6.2}, "spread_in_decades": 0.9}, {"celsius": 1000, "log10_per_second": {"r²SCAN+rVV10": 6.7, "HSE06-D3(BJ)": 6.6, "rev-vdW-DF2": 7.3, "RPBE": 7.3}, "spread_in_decades": 0.7}]}]}, "notes": ["A separate search over sites and conformers found no product of this equation alone that lies more than 0.05 eV below this path's.", "HSE06-D3(BJ)'s values are less sure, since the program warned of the surface before the step, the saddle, the path's end and the adsorbed complex (dispersion reference change)."], "states": {"about": "All of these are r²SCAN+rVV10's, unless a key names another method. An atom's number is its place in the cell, and a bonded neighbour is any atom within about 1.3 times the sum of the covalent radii, which at a saddle can be a mere contact. Energies count from the surface before the step, with any arriving gas far away. An imaginary wavenumber is from DFT's curvature along a direction that the optimiser's model gave, so its size is a lower limit. Stiff vibrations are the harmonic ones above 1300 cm⁻¹, of the atoms around the reacting bonds alone. Bader's charges are left out where their basins were doubtful, and on a slab with covalent bonds between like atoms, where their signs can mislead. Löwdin's are on another scale, and are too positive by the electrons that their orbitals miss, as their mean shows. Atoms' moments are Hirshfeld's. A slab's gap and edges are those of the whole thin slab at its k-points, surface states and underside included, so they aren't the material's own. Those points omit Γ, so they can overstate even the slab's gap, and serve only to compare states. Where a molecule has no bound empty level, its LUMO is a state of its box. The dipole is the whole cell's, and is positive where its positive end is on top.", "in_order": [{"state": "the surface before the step", "is": "a minimum", "bonded_neighbours_Å": {"Si11": "Si23 2.34, Si27 2.34, Ga12 2.39", "Ga12": "Si28 2.38, Si24 2.38, Si11 2.39"}, "loewdin_charges_e": {"Si11": 0.03, "Ga12": 0.08, "mean of all atoms": 0.04}, "moments_muB": {"cell": 1.0, "Si11": 0.57}, "gap_eV": {"r²SCAN+rVV10": 0.55, "HSE06-D3(BJ)": 0.92}, "band_edges_from_the_vacuum_eV": {"r²SCAN+rVV10": {"highest_filled": -5.21, "lowest_empty": -4.65}, "HSE06-D3(BJ)": {"highest_filled": -5.35, "lowest_empty": -4.44}}, "dipole_e_Å": -0.23}, {"state": "the arriving gas", "is": "a molecule of GeH₄", "lengths_Å": {"Ge145–H146": 1.52}, "stiff_vibrations_per_cm": [2165, 2175, 2176, 2176], "bonded_neighbours_Å": {"Ge145": "H146 1.52, H149 1.52, H148 1.52, H147 1.52", "H146": "Ge145 1.52"}, "loewdin_charges_e": {"Ge145": 0.39, "H146": -0.04, "mean of all atoms": 0.04}, "homo_lumo_gap_eV": {"r²SCAN+rVV10": 8.5, "HSE06-D3(BJ)": 8.66}}, {"state": "the adsorbed complex", "is": "a minimum off the path, the lowest that was found with the gas whole, which may lie at another site", "energy_eV": -0.4, "lengths_Å": {"Ge145–H146": 1.52, "H147–Ga12": 1.99, "Ge145–Ga12": 3.23}, "stiff_vibrations_per_cm": [1882, 2155, 2176, 2193], "bonded_neighbours_Å": {"Ga12": "H147 1.99, Si28 2.39, Si24 2.39, Si11 2.41", "Ge145": "H148 1.52, H146 1.52, H149 1.52, H147 1.57", "H146": "Ge145 1.52", "H147": "Ge145 1.57, Ga12 1.99"}, "loewdin_charges_e": {"Ga12": 0.02, "Ge145": 0.48, "H146": -0.04, "H147": -0.06, "mean of all atoms": 0.04}, "moments_muB": {"cell": 1.0, "Si11": 0.58}, "gap_eV": {"r²SCAN+rVV10": 0.53, "HSE06-D3(BJ)": 0.89}, "dipole_e_Å": 0.05, "other_bonds_since_the_reactants": "Ga12–H147 formed"}, {"state": "the path's start", "is": "a minimum", "energy_eV": -0.34, "lengths_Å": {"Ge145–Ga12": 3.25, "H146–Si11": 3.84, "Ge145–H146": 1.51}, "other_bonds_since_the_reactants": "Ga12–H147 formed"}, {"state": "the saddle", "is": "a saddle", "energy_eV": 0.17, "lengths_Å": {"Ge145–Ga12": 3.23, "H146–Si11": 1.69, "Ge145–H146": 1.85}, "angles_deg": {"H146–Ge145–Ga12": 66, "Ge145–H146–Si11": 132}, "imaginary_wavenumber_per_cm": 693, "stiff_vibrations_per_cm": [1763, 2008, 2107], "bonded_neighbours_Å": {"Si11": "H146 1.69, Si27 2.34, Si23 2.34, Ga12 2.40", "Ga12": "Si28 2.38, Si24 2.38, Si11 2.40", "Ge145": "H149 1.53, H148 1.54, H147 1.59, H146 1.85", "H146": "Si11 1.69, Ge145 1.85"}, "loewdin_charges_e": {"Si11": 0.06, "Ga12": 0.03, "Ge145": 0.36, "H146": -0.03, "mean of all atoms": 0.04}, "moments_muB": {"cell": 1.0, "Ge145": 0.38, "Si11": 0.23}, "gap_eV": {"r²SCAN+rVV10": 0.38, "HSE06-D3(BJ)": 0.74}, "dipole_e_Å": -0.03}, {"state": "the path's end", "is": "a minimum", "energy_eV": -1.62, "lengths_Å": {"Ge145–Ga12": 2.42, "H146–Si11": 1.49, "Ge145–H146": 4.66}, "stiff_vibrations_per_cm": [2055, 2100, 2113, 2155], "bonded_neighbours_Å": {"Si11": "H146 1.49, Si27 2.35, Si23 2.36, Ga12 2.45", "Ga12": "Ge145 2.42, Si24 2.44, Si11 2.45, Si28 2.46", "Ge145": "H149 1.53, H148 1.53, H147 1.54, Ga12 2.42", "H146": "Si11 1.49"}, "loewdin_charges_e": {"Si11": 0.14, "Ga12": -0.14, "Ge145": 0.22, "H146": -0.04, "mean of all atoms": 0.04}, "moments_muB": {"cell": 1.0, "Si15": 0.5}, "gap_eV": {"r²SCAN+rVV10": 0.53, "HSE06-D3(BJ)": 0.83}, "dipole_e_Å": -0.34}]}, "structures": {"about": "Positions in Å of the reacting groups and the atoms that hold them, with the vacuum along +z. The slab is periodic in its plane, so two bonded atoms may be printed a cell apart. The minima and saddles are r²SCAN+rVV10's.", "the path's start": "Si11 8.20 7.68 14.98; Ga12 10.61 7.69 14.83; Si23 7.76 5.70 13.81; Si24 11.48 5.73 13.78; Si27 7.76 9.67 13.81; Si28 11.48 9.65 13.78; Ge145 11.21 7.00 17.94; H146 9.82 7.33 18.44; H147 11.43 7.82 16.63; H148 12.30 7.47 18.88; H149 11.36 5.53 17.58", "the saddle": "Si11 8.19 7.69 14.92; Ga12 10.58 7.70 14.78; Si23 7.75 5.67 13.80; Si24 11.48 5.72 13.79; Si27 7.76 9.70 13.80; Si28 11.48 9.66 13.78; Ge145 9.56 7.46 17.83; H146 8.21 7.74 16.60; H147 10.72 7.92 16.84; H148 9.93 8.04 19.21; H149 9.68 5.93 17.83", "the path's end": "Si11 8.31 7.66 15.09; Ga12 10.76 7.68 15.25; Si23 7.80 5.74 13.82; Si24 11.44 5.84 13.80; Si27 7.75 9.54 13.78; Si28 11.47 9.52 13.78; Ge145 12.14 7.80 17.23; H146 7.55 7.69 16.37; H147 13.61 7.82 16.79; H148 11.91 9.07 18.05; H149 11.97 6.60 18.17"}, "run_times": ["relaxations with the learned potential PET-MAD and D3(BJ) (144 atoms): 81 s on 8 vCPUs (AMD EPYC).", "r²SCAN+rVV10 relaxation in our DFT code, with the learned potential PET-MAD choosing the steps, 12 runs (144 to 149 atoms): 201 to 3,601 s each on 16 vCPUs (AMD EPYC, Intel Xeon).", "r²SCAN+rVV10 single point in our DFT code, with a search for lower electronic states, 15 runs (144 to 149 atoms): 99 to 838 s each on 16 vCPUs (AMD EPYC, Intel Xeon).", "search for the step's paths with the learned potential PET-MAD and D3(BJ), 3 runs (149 to 163 atoms): 1,865 to 4,324 s each on 16 vCPUs (AMD EPYC, Intel Xeon).", "r²SCAN+rVV10 relaxation of a molecule in our DFT code, with the learned potential PET-MAD choosing the steps (5 atoms): 18 s on 8 vCPUs (AMD EPYC).", "r²SCAN+rVV10 single point of a molecule in our DFT code, with a search for lower electronic states (5 atoms): 19 s on 8 vCPUs (AMD EPYC).", "r²SCAN+rVV10 search for saddles and their ends in our DFT code, with the learned potential PET-MAD choosing the steps (149 atoms): 6,109 s on 16 vCPUs (AMD EPYC).", "rev-vdW-DF2 single point of a molecule in our DFT code, with a search for lower electronic states (5 atoms): 11 s on 8 vCPUs (AMD EPYC).", "RPBE single point of a molecule in our DFT code, with a search for lower electronic states (5 atoms): 6 s on 8 vCPUs (AMD EPYC).", "HSE06-D3(BJ) single point of a molecule in our DFT code, with a search for lower electronic states (5 atoms): 16 s on 8 vCPUs (AMD EPYC).", "rev-vdW-DF2 single point in our DFT code, with a search for lower electronic states (144 atoms): 105 s on 16 vCPUs (AMD EPYC).", "RPBE single point in our DFT code, with a search for lower electronic states (144 atoms): 62 s on 16 vCPUs (AMD EPYC).", "HSE06-D3(BJ) single point in our DFT code, with a search for lower electronic states (144 atoms): 24 s on one H200.", "rev-vdW-DF2 single points on 3 structures in our DFT code, with a search for lower electronic states (149 atoms): 506 s on 16 vCPUs (AMD EPYC).", "RPBE single points on 3 structures in our DFT code, with a search for lower electronic states (149 atoms): 357 s on 16 vCPUs (AMD EPYC).", "HSE06-D3(BJ) single points on 3 structures in our DFT code, with a search for lower electronic states (149 atoms): 59 s on one H200.", "r²SCAN+rVV10 force constants by finite differences in our DFT code, 4 runs (144 to 149 atoms): 655 to 2,084 s each on 16 vCPUs (AMD EPYC).", "r²SCAN+rVV10 force constants by finite differences in our DFT code (5 atoms): 53 s on 8 vCPUs (AMD EPYC).", "search for the lowest product with the learned potential PET-MAD and D3(BJ) (149 atoms): 424 s on 16 vCPUs (AMD EPYC)."]}